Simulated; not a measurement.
{"formula": "Y2Cu(SO4)2(TeO3)2", "space_group": "P-1", "property": "band gap", "method": {"name": "HSE06, without phonons or spin–orbit coupling, but for the values that name the coupling", "program": "dft", "known_error": "In our tests on nine magnetic oxides of copper, HSE06's gap was always wider than the measured one, by 1.4 eV on average."}, "notes": ["Whether the gap is direct is judged in the zone of the magnetic cell, which is twice as large as the crystal's primitive cell and folds its bands.", "Excitations within a partly filled d shell can absorb light far below this gap.", "That is with the moments along c, and is only an estimate, since a magnet's band edges may be other states in the two methods.", "The remaining notes are on the crystal's structure and ground state.", "r²SCAN can choose the wrong magnetic order, or give one to a crystal that really has none."], "structure": {"cell": {"a": 5.163, "b": 7.848, "c": 8.132, "alpha": 62.34, "beta": 74.1, "gamma": 85.29}, "sites": [["Y", "2i", 0.0677, 0.2505, 0.5206], ["Cu", "1a", 0, 0, 0], ["Te", "2i", 0.4923, 0.728, 0.1528], ["S", "2i", 0.2565, 0.7461, 0.7507], ["O", "2i", 0.147, 0.5843, 0.7393], ["O", "2i", 0.1412, 0.7438, 0.9368], ["O", "2i", 0.1772, 0.9212, 0.5934], ["O", "2i", 0.2527, 0.928, 0.1562], ["O", "2i", 0.2539, 0.5602, 0.3885], ["O", "2i", 0.2707, 0.1863, 0.7568], ["O", "2i", 0.4477, 0.2607, 0.2861]], "relaxed_in": "r²SCAN", "starting_structure": "a measured one from the Crystallography Open Database"}, "values": {"band_gap_eV": 4.35, "gap_type": "indirect, but nearly direct", "least_direct_gap_eV": 4.37, "band_gap_with_spin_orbit_eV": 4.34, "sizes_of_the_largest_moments_within_atomic_spheres_μB": {"Cu": 0.76}}, "ground_state": {"method": "r²SCAN", "program": "dft", "energy_above_hull_meV_per_atom": 0, "band_gap_eV": 1.68, "band_gap_with_spin_orbit_eV": 1.67, "magnetic_order": "antiferromagnetic"}, "notes_on_the_results": {"notes": ["The gap with spin–orbit coupling is HSE06's, less the 0.01 eV that the coupling takes from the gap in r²SCAN on this structure."]}, "run_times": {"this_property": ["HSE06 single point with band energies (42 atoms, 18 k-points, bands at 2 k-points, spin-polarised): 5.9 min on 32 vCPUs (AMD EPYC)."]}}